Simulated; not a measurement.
{"formula": "CoB", "space_group": "Pnma", "property": "vacancy", "of": {"defect": "Co vacancy", "charge": 0}, "method": {"name": "r²SCAN supercell, relaxed in a fixed cell", "program": "dft", "known_error": "In 25 pure metals the vacancy's energy was 0.3 eV from the measured one on average and up to 1.1 eV off; no alloy or metallic compound was checked, and of magnetic compounds only two oxides, whose O vacancies were 0.3 and 0.9 eV too high."}, "notes": ["It is in a supercell of 96 atoms that repeats every 9.3 Å.", "In the compound the chemical potential of Co is at most its element's, and wherever it is lower, the vacancy costs less by as much."], "caution": "The crystal's structure or ground state is in some doubt; see the notes after the results.", "structure": {"cell": {"a": 5.114, "b": 3.044, "c": 3.881}, "sites": [["Co", "4c", 0.1771, 0.25, 0.1275], ["B", "4c", 0.0323, 0.25, 0.6251]], "relaxed_in": "r²SCAN", "starting_structure": "a measured one from the Crystallography Open Database"}, "values": {"formation_energy_with_its_atom_put_in_its_element_eV": 1.48, "the_same_with_no_atom_moved_eV": 1.69, "element_as": "ferromagnetic fcc Co (space group Fm-3m, lower in r²SCAN than its usual form)", "change_of_net_moment_muB": 0.0}, "ground_state": {"method": "r²SCAN", "program": "dft", "energy_above_hull_meV_per_atom": 0, "magnetic_order": "none"}, "notes_on_the_results": {"notes": ["Relaxing moves the nearest atoms: 7 B by 0.02 Å inwards on average.", "A learned potential (PET-OMat) gave DFT its first guess, and found no other low minimum by pushing the atoms around this vacancy.", "The remaining notes are on the crystal's structure and ground state.", "The ground state's bands, in r²SCAN, touch or overlap only slightly, and that functional can close a real gap."]}, "run_times": {"this_property": ["The learned potential PET-OMat, relaxations of a supercell with a vacancy (95 atoms, 1 defect position): 75 s on 16 vCPUs (AMD EPYC).", "r²SCAN relaxation in a fixed cell, 2 runs (3×3×3 k-mesh, 4 steps): 1.7 min (95 atoms) and 1.8 min (96 atoms) on 16 vCPUs (AMD EPYC).", "r²SCAN single point, 4 runs (95 atoms): from 66 s (3×3×3 k-mesh) to 6.3 min (192 k-points) on 16 vCPUs (AMD EPYC), summing to 13 min.", "r²SCAN single point, 2 runs (8 atoms): 7 s (324 k-points) and 17 s (2,304 k-points) on 4 vCPUs (AMD EPYC).", "Together these used 4.7 vCPU-hours.", "Its runs, timed or not, include those on the perfect crystal, but not any shared ones behind its element's energy."]}}